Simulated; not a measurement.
{"material": "amorphous SiO₂/largely crystalline HfO₂ with an oxide layer of 50% Ge and 50% V, at 3.6×10¹⁴ cations/cm²", "family": "thinner and thicker dipole layers between amorphous silica and largely crystalline hafnia", "design": {"dopant": "V", "codopant": "Ge", "share": 50, "cations": 4}, "added_cations_1e14_per_cm2": {"Ge": 1.81, "V": 1.81}, "method": "Learned potentials made this structure. NEP89 quenched the two films, and PET-MAD relaxed them, and then, with every mass set to 25 u, melted the middle of the stack at 5000 K, held it at 3200 K for 4.5 ps, cooled it to 1400 K in 9 ps and then to 100 K, and relaxed it. r²SCAN at 500 eV (PAW, Γ point, dipole correction) then relaxed it for up to 12 steps, towards 0.12 eV/Å. Atoms tagged 0 stayed where the potentials put them, and those tagged 2 moved as one body. The undoped stacks' and crystalline oxides' values were calculated beforehand in the DFT code, with the same PAW files. A threshold shift is the vacuum step of a blank, which is the same stack with a layer of HfO₂, less this stack's. The blank's layer has as many cations as this one. What HSE06 adds to the blank is taken from a blank with eight. No cell was tested for whether bonds still join the silica to the hafnia.", "check_against_measurements": "At this dose the method failed its check. With La, Al and Y, mean shifts from the blank were 0.165 V off, where predicting no shift gives 0.166, though the three came out in the measured order. From the stack with no layer, which wasn't the check's zero, they were 0.05 V off. The measured values were interpolated or scaled from other doses, and the other elements and quantities are unchecked at this one. No measured shift was compared for Ge. No measured shift was compared for V.", "limits": "There is no silicon channel, gate metal or fixed charge, and the layer was put at the interface by hand. The potentials have no explicit long-range electrostatics. PET-MAD's energies favour large dipoles more than r²SCAN's do, so it probably exaggerates differences between layers. The slab's free faces can set its gap. The melt's height is fixed by an assumed volume for each oxide, which the added thickness mostly repeats.", "note": "This is one small glass. Its step scatters from glass to glass by 0.6 to 1.2 V, depending on the layer, so only the mean of many is a prediction. A state's shares are as the DFT code divides it among the atoms, and another division would give other shares.", "zero_of_the_shifts": "The blank only adds HfO₂ to HfO₂, which should shift nothing, yet its vacuum step lies 0.21 ± 0.05 V from that of the stack with no layer, for an unknown cause. So the zero of these shifts is unsure by about that much, and those from the blank were mostly more negative than the measured ones. This layer's mean shift is negative from the blank and positive from the stack with no layer, so the calculation doesn't show which way it moves a threshold.", "threshold_shift_of_all_cells_V": {"mean": -0.14, "standard_error": 0.072, "cells": 121, "mean_from_the_stack_with_no_layer": 0.063}, "left_out_of_the_mean_because": "the gap was under 0.2 eV", "r2SCAN": {"vacuum_step_hafnia_less_silica_eV": -1.454, "slab_gap_eV": 0.06, "highest_filled_state_shares": {"O": 0.93, "Si": 0.07, "Hf": 0.0, "Ge": 0.0, "V": 0.0}, "lowest_empty_state_shares": {"O": 0.23, "Si": 0.0, "Hf": 0.04, "Ge": 0.0, "V": 0.73}, "threshold_shift_V": 0.205, "largest_force_left_eV_per_angstrom": 0.21, "dopants": {"Ge": {"effective_coordination_number": 4.33, "oxygen_bond_angstrom": 1.791, "share_of_its_oxygens_on_Si": 0.44, "share_of_its_oxygens_on_Hf": 0.56}, "V": {"effective_coordination_number": 3.83, "oxygen_bond_angstrom": 1.738, "share_of_its_oxygens_on_Si": 0.25, "share_of_its_oxygens_on_Hf": 0.75}}, "Si_O_Si_bridges": 41, "oxygens_on_one_Si": 14, "O_O_bonds": 0}, "structure_from_the_learned_potentials": {"cell_angstrom": [10.5, 10.5, 28.0], "elements": "O O O O O O O O O O Si O O Si O Si O Si Si Si O O Si O Si Si O O O O O O O O O Si Si Si Si O O O O Si Si Si Si O O O O O O Si O Si Si Si O Si Si O O O Si O O O O O O O Hf O O Hf O O O Hf Hf O Hf O Hf Hf Hf Hf O Hf O O Hf O O O Hf Hf Hf O O O O O O O O O O O O Hf Hf O Hf Hf O O O Hf O O Hf O O O O O Hf O O O O O O Hf O O Hf O O O O Hf O O O O Ge O O O O Ge V V O", "tags": "0000001010011001100101110011100000010111111100110101001010111010101111111112112222111122112121221122222111122212112212111111212121221221221122221111111111111", "positions_angstrom": [[5.554, 1.892, 6.219], [6.562, 4.452, 5.711], [10.26, 9.547, 7.657], [0.335, 1.472, 8.775], [4.855, 10.169, 7.584], [3.696, 0.195, 5.243], [1.279, 4.825, 9.891], [0.95, 10.071, 5.33], [2.001, 9.394, 12.473], [6.982, 8.707, 7.685], [5.445, 3.518, 6.513], [3.336, 7.403, 13.575], [4.311, 1.219, 12.012], [2.313, 3.588, 6.147], [0.058, 5.784, 7.922], [3.456, 7.158, 9.482], [10.175, 6.95, 10.37], [0.138, 5.9, 6.308], [1.889, 1.726, 8.379], [0.861, 8.056, 17.277], [4.656, 7.613, 8.489], [3.713, 5.632, 9.943], [9.926, 6.514, 15.043], [8.057, 3.873, 9.736], [2.177, 0.62, 5.703], [10.296, 10.442, 8.985], [9.989, 4.217, 11.836], [1.68, 1.326, 11.702], [8.402, 2.136, 11.621], [8.821, 9.131, 5.626], [3.919, 3.954, 6.056], [5.776, 3.847, 8.103], [0.394, 7.495, 5.958], [2.238, 0.575, 7.312], [6.264, 9.827, 5.443], [3.315, 8.462, 12.392], [7.304, 8.705, 6.071], [3.092, 1.802, 11.083], [0.635, 6.28, 9.34], [0.393, 9.529, 17.834], [8.881, 0.138, 9.813], [6.346, 5.783, 9.996], [3.582, 8.007, 10.883], [2.627, 4.755, 10.726], [7.601, 5.665, 6.153], [6.919, 4.729, 8.907], [8.657, 0.543, 11.391], [2.476, 7.672, 17.009], [7.612, 5.646, 7.776], [2.124, 5.208, 12.272], [9.173, 5.46, 5.707], [9.99, 0.052, 12.211], [2.057, 3.175, 7.694], [10.387, 9.056, 6.114], [0.858, 9.837, 10.089], [5.102, 0.3, 6.099], [6.38, 5.822, 11.602], [5.566, 8.991, 8.449], [4.961, 5.422, 12.21], [0.986, 10.354, 11.619], [8.515, 3.742, 11.31], [7.103, 7.134, 5.616], [4.757, 9.351, 12.699], [1.957, 2.213, 5.281], [0.631, 4.662, 12.885], [1.336, 4.87, 5.797], [5.839, 9.444, 9.98], [6.641, 7.409, 12.112], [3.321, 3.37, 11.083], [1.969, 7.228, 8.904], [3.01, 1.422, 9.521], [7.397, 10.237, 12.059], [9.044, 3.308, 16.475], [7.931, 9.675, 18.068], [8.04, 7.17, 19.216], [1.105, 7.142, 21.225], [2.916, 1.215, 14.24], [8.045, 1.873, 19.114], [8.104, 5.776, 22.7], [9.855, 4.477, 22.329], [4.607, 1.893, 21.228], [4.607, 5.774, 22.697], [9.17, 5.882, 18.22], [3.947, 9.663, 15.212], [9.468, 0.299, 18.518], [6.804, 7.294, 15.105], [6.353, 9.726, 22.327], [6.358, 4.48, 22.328], [3.017, 2.13, 16.898], [6.394, 7.932, 18.33], [6.353, 8.253, 20.935], [8.959, 1.203, 16.732], [1.104, 1.891, 21.229], [4.705, 2.007, 19.142], [1.104, 8.582, 22.75], [8.103, 0.524, 22.704], [2.4, 3.031, 15.199], [3.707, 5.775, 17.472], [9.853, 9.728, 22.328], [2.856, 3.003, 20.943], [9.855, 3.003, 20.941], [8.102, 8.583, 22.747], [4.608, 3.333, 22.754], [0.653, 3.058, 16.413], [4.737, 6.984, 18.964], [5.706, 5.553, 14.785], [7.754, 4.294, 17.75], [4.601, 0.524, 22.699], [9.855, 8.253, 20.938], [2.855, 8.254, 20.937], [4.21, 3.469, 14.267], [8.104, 7.141, 21.222], [6.419, 3.047, 18.638], [1.132, 1.883, 18.966], [4.604, 7.142, 21.223], [2.856, 4.477, 22.33], [7.767, 3.408, 15.017], [1.106, 5.772, 22.698], [4.954, 7.41, 16.48], [5.84, 3.548, 15.466], [0.366, 6.959, 18.374], [6.298, 2.027, 16.903], [7.058, 0.157, 16.467], [8.544, 6.939, 14.367], [8.106, 3.334, 22.754], [7.492, 6.962, 16.918], [9.852, 5.724, 20.742], [2.89, 5.081, 15.672], [8.105, 1.891, 21.229], [10.03, 4.04, 18.459], [1.104, 3.331, 22.757], [2.847, 0.475, 20.743], [2.397, 4.579, 18.348], [2.855, 5.726, 20.743], [9.85, 0.475, 20.744], [3.046, 1.13, 18.55], [4.604, 8.582, 22.751], [6.352, 0.476, 20.743], [3.87, 5.512, 13.809], [6.942, 9.285, 15.096], [1.102, 0.523, 22.702], [6.356, 5.726, 20.74], [6.358, 3.004, 20.94], [2.853, 9.729, 22.328], [3.11, 9.844, 17.88], [5.532, 9.636, 17.452], [0.126, 7.754, 15.843], [5.153, 4.35, 17.308], [6.225, 9.052, 11.613], [0.32, 5.908, 13.862], [7.484, 4.738, 12.117], [5.617, 1.27, 14.529], [1.059, 3.407, 13.788], [1.117, 3.482, 18.085], [3.951, 8.926, 16.663], [4.349, 0.598, 13.691], [9.652, 5.378, 16.206]]}, "structure_after_r2SCAN": {"cell_angstrom": [10.5, 10.5, 28.0], "elements": "O O O O O O O O O O Si O O Si O Si O Si Si Si O O Si O Si Si O O O O O O O O O Si Si Si Si O O O O Si Si Si Si O O O O O O Si O Si Si Si O Si Si O O O Si O O O O O O O Hf O O Hf O O O Hf Hf O Hf O Hf Hf Hf Hf O Hf O O Hf O O O Hf Hf Hf O O O O O O O O O O O O Hf Hf O Hf Hf O O O Hf O O Hf O O O O O Hf O O O O O O Hf O O Hf O O O O Hf O O O O Ge O O O O Ge V V O", "tags": "0000001010011001100101110011100000010111111100110101001010111010101111111112112222111122112121221122222111122212112212111111212121221221221122221111111111111", "positions_angstrom": [[5.554, 1.892, 6.219], [6.562, 4.452, 5.711], [10.26, 9.547, 7.657], [0.335, 1.472, 8.775], [4.855, 10.169, 7.584], [3.696, 0.195, 5.243], [1.249, 4.744, 9.8], [0.95, 10.071, 5.33], [1.996, 9.382, 12.468], [6.982, 8.707, 7.685], [5.445, 3.518, 6.513], [3.304, 7.334, 13.531], [4.139, 1.216, 12.087], [2.313, 3.588, 6.147], [0.058, 5.784, 7.922], [3.446, 7.118, 9.45], [10.228, 6.859, 10.462], [0.138, 5.9, 6.308], [1.889, 1.726, 8.379], [0.412, 8.102, 17.285], [4.656, 7.613, 8.489], [3.697, 5.579, 9.902], [9.645, 6.553, 14.982], [8.034, 3.847, 9.733], [2.177, 0.62, 5.703], [10.296, 10.442, 8.985], [9.939, 4.174, 11.842], [1.545, 1.304, 11.722], [8.38, 2.094, 11.617], [8.821, 9.131, 5.626], [3.919, 3.954, 6.056], [5.776, 3.847, 8.103], [0.394, 7.495, 5.958], [2.238, 0.575, 7.312], [6.264, 9.827, 5.443], [3.285, 8.406, 12.358], [7.304, 8.705, 6.071], [2.954, 1.832, 11.148], [0.616, 6.251, 9.351], [-0.049, 9.569, 17.864], [8.876, 0.126, 9.807], [6.312, 5.754, 10.008], [3.56, 7.955, 10.855], [2.554, 4.775, 10.685], [7.601, 5.665, 6.153], [6.919, 4.729, 8.907], [8.623, 0.496, 11.387], [2.048, 7.758, 17.115], [7.612, 5.646, 7.776], [1.986, 5.469, 12.119], [9.173, 5.46, 5.707], [9.932, -0.042, 12.222], [2.057, 3.175, 7.694], [10.387, 9.056, 6.114], [0.846, 9.812, 10.084], [5.102, 0.3, 6.099], [6.311, 5.762, 11.616], [5.566, 8.991, 8.449], [4.908, 5.312, 12.242], [0.929, 10.301, 11.625], [8.468, 3.703, 11.307], [7.103, 7.134, 5.616], [4.696, 9.32, 12.653], [1.957, 2.213, 5.281], [0.558, 4.84, 12.783], [1.336, 4.87, 5.797], [5.816, 9.452, 9.975], [6.506, 7.364, 12.126], [3.139, 3.409, 11.279], [1.956, 7.189, 8.891], [2.97, 1.5, 9.573], [7.361, 10.184, 12.043], [8.729, 3.252, 16.352], [7.429, 9.668, 18.09], [7.446, 6.988, 19.165], [0.524, 7.083, 21.183], [2.752, 1.251, 14.46], [7.475, 1.86, 19.083], [7.524, 5.718, 22.659], [9.274, 4.418, 22.288], [4.027, 1.834, 21.186], [4.027, 5.715, 22.656], [8.693, 5.826, 18.11], [3.666, 9.489, 14.986], [8.968, 0.306, 18.519], [6.564, 7.399, 14.995], [5.772, 9.667, 22.285], [5.777, 4.422, 22.286], [2.344, 2.523, 17.266], [5.924, 7.925, 18.229], [5.773, 8.194, 20.894], [8.468, 1.205, 16.735], [0.523, 1.832, 21.188], [4.16, 1.894, 19.105], [0.523, 8.523, 22.708], [7.522, 0.465, 22.663], [2.229, 3.072, 15.26], [3.187, 5.866, 17.538], [9.272, 9.669, 22.286], [2.275, 2.944, 20.902], [9.274, 2.944, 20.9], [7.521, 8.524, 22.706], [4.028, 3.275, 22.713], [0.264, 3.077, 16.156], [4.228, 7.082, 18.976], [5.435, 5.711, 14.791], [7.222, 4.203, 17.466], [4.021, 0.465, 22.658], [9.274, 8.194, 20.896], [2.274, 8.196, 20.896], [4.149, 3.46, 14.536], [7.524, 7.082, 21.181], [5.845, 3.032, 18.636], [0.515, 1.823, 18.935], [4.023, 7.083, 21.182], [2.275, 4.418, 22.288], [7.424, 3.372, 14.928], [0.525, 5.714, 22.657], [4.566, 7.443, 16.526], [5.698, 3.917, 15.713], [-0.207, 7.016, 18.333], [5.699, 2.079, 16.868], [6.568, 0.256, 16.472], [8.289, 7.01, 14.269], [7.525, 3.275, 22.713], [7.133, 6.979, 16.824], [9.272, 5.666, 20.701], [2.684, 5.154, 15.654], [7.524, 1.832, 21.188], [9.578, 3.955, 18.25], [0.524, 3.272, 22.716], [2.267, 0.417, 20.702], [1.689, 4.841, 18.262], [2.274, 5.667, 20.702], [9.27, 0.416, 20.703], [2.443, 1.054, 18.606], [4.024, 8.523, 22.709], [5.771, 0.417, 20.702], [3.653, 5.405, 13.735], [6.677, 9.34, 15.163], [0.521, 0.464, 22.66], [5.776, 5.667, 20.698], [5.777, 2.945, 20.899], [2.273, 9.67, 22.286], [2.543, 10.165, 17.31], [5.014, 9.695, 17.417], [-0.199, 7.806, 15.8], [4.692, 4.477, 17.562], [6.165, 9.024, 11.604], [0.104, 5.974, 13.83], [7.439, 4.697, 12.114], [5.443, 0.966, 14.503], [1.293, 3.674, 13.654], [0.756, 3.419, 17.902], [3.546, 8.957, 16.53], [4.095, 0.519, 13.73], [9.279, 5.419, 16.11]]}, "run_times": ["melt and quench of 2 cells with the learned potential PET-MAD, 64 runs (157 atoms): 1,964 to 4,456 s each on 4 vCPUs (AMD EPYC, Intel Xeon).", "r²SCAN relaxation, 128 runs (157 atoms): 90 to 927 s each on 16 vCPUs (AMD EPYC, Intel Xeon).", "HSE06 single point, 4 runs (157 atoms): 409 to 701 s each on 16 vCPUs (AMD EPYC)."]}